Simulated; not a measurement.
{"formula": "PbSeO3", "space_group": "P2_1/m", "property": "band gap under pressure", "method": {"name": "r²SCAN, from cells of slightly less and more volume with the shape and atoms relaxed, at 0 K", "program": "dft", "known_error": "In our tests of r²SCAN on nine mostly stiff crystals without moments, the gap's dE/d ln V was on average 1.0 eV from the measured one and its dE/dP 7 meV per GPa, though a soft crystal's error per GPa can be many times that."}, "notes": ["The slopes leave out spin–orbit coupling, which can change them.", "The remaining notes are on the crystal's structure and ground state.", "The gap in r²SCAN is typically 20 to 30% too narrow, by our tests.", "With spin–orbit coupling a gap in r²SCAN is usually too narrow, so it needn't be nearer the real one than the gap without."], "caution": "Some of these results are doubtful; see the notes after them.", "values": {"gap_slope_with_pressure_meV_per_GPa": null, "gap_slope_with_log_volume_eV": -1.66, "least_direct_gap_slope_with_log_volume_eV": -1.66, "hydrostatic_bulk_modulus_GPa": null}, "structure": {"cell": {"a": 4.568, "b": 5.537, "c": 6.593, "beta": 106.62}, "sites": [["Pb", "2e", 0.1304, 0.25, 0.3019], ["Se", "2e", 0.4096, 0.25, 0.8393], ["O", "2e", 0.7917, 0.25, 0.8798], ["O", "4f", 0.2941, 0.0148, 0.6657]], "relaxed_in": "r²SCAN", "starting_structure": "a measured one from the Crystallography Open Database"}, "ground_state": {"method": "r²SCAN", "program": "dft", "energy_above_hull_meV_per_atom": 0, "band_gap_eV": 3.45, "band_gap_with_spin_orbit_eV": 3.15, "magnetic_order": "none"}, "notes_on_the_results": {"notes": ["With 2% less and more volume (steps of 0.02 in ln V), and the shape and atoms relaxed, the pressure changes by +0.97 and −0.80 GPa, which is a bulk modulus of 44.1 GPa. Each 1% of volume changes a by 0.32%, b by 0.33% and c by 0.43%, and the angles too. Since layers, chains and molecules are too easily squeezed without dispersion forces, that modulus can't be trusted, and nor can a slope per GPa, so neither counts as a result.", "The r²SCAN gap changes by +34 meV when squeezed and by −32 meV when stretched, so dE/d ln V is −1.66 eV and dE/dP is 37.6 meV per GPa.", "The gap stays direct, so the least direct gap has nearly the same slope."]}, "run_times": {"this_property": ["r²SCAN relaxation in a fixed cell, 9 runs (10 atoms, 240 k-points): from 10 s (1 step) to 48 s (7 steps) on 16 vCPUs, summing to 3.0 min.", "r²SCAN single point with band energies, 3 runs (10 atoms, 60 k-points, bands at 76 k-points): 12 to 16 s each on 4 vCPUs (AMD EPYC), summing to 44 s.", "Together these used 51 vCPU-minutes."]}}